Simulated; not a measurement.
{"subject": "Segregation of Cl to the coincidence interface of Rh(111) with Ti-terminated TiN(111)", "series": ["Guests at the coincidence interface of Rh(111) with Ti-terminated TiN(111), in which the guest changes", "Cl at the interfaces of Rh (fcc), in which the other material or the faces that meet changes"], "method": "Plane-wave PAW r²SCAN, at a cutoff of 510 eV, with no spin–orbit coupling, zero-point energy or entropy. The periodic cell has 187 sites and one guest for every 1.00 nm² of the interface, 10.7 Å from its images. Its size is fixed, and its second interface, whose atoms are held, is 13.2 Å away across the Rh. The learned potential PET-MAD proposed forms at the interface from 72 starts. r²SCAN relaxed 9 of those forms, mostly the likeliest to be lowest. The perfect crystal, in a cell of 108 sites, was searched likewise. The starts had the guest both on sites and in holes, and an atom that it replaces goes to the perfect crystal. A guest beside a vacancy wasn't tried, and a large one may lie lower there. Nor was it tried on the sites of the TiN or inside that, where it may lie lower. Relaxations ran to 0.015 eV/Å, looser than the program's default, on 4 k-points with a Gaussian smearing of 0.25 eV. Each energy is a single point on 25 k-points, at a smearing of 0.15 eV, with a search for lower electronic states, extrapolated to no smearing. In those the program solves a few k-points and interpolates to the rest, which isn't its default, and the search's trials take a coarser mesh. The other cells' meshes are about as dense. The other methods are such single points on r²SCAN's lowest structures, scaled to their own volume of Rh: PBEsol (480 eV, lengths × 0.9943) and RPBE (480 eV, lengths × 1.0142). Neighbours are an element's atoms up to 1.25 times as far as its nearest. A segregation energy is a form's energy less that of the guest's lowest form in the perfect crystal, so a negative one means that the interface binds it. Whether the guest would dissolve or precipitate isn't tested.", "known_errors": "In our tests on 6 cases at interfaces, twice the area moved the lowest segregation energy by 0.04 eV on average (8% of the mean size, and at most 0.11 eV), and the change in the work of separation by 0.07 eV on average (8% of the mean size, and at most 0.18 eV). Harder searches on other potentials found a form over 0.05 eV lower, in the bulk or at the interface, in none of 20 random cases, and on the faces in 4 of 20. None of those tests had a compound wire or SiO2. ", "lab_check": "Too few measurements could be compared to pass or fail our segregation energies at interfaces. Against the only one, a loosely measured enthalpy at Al's interface with Al₂O₃, r²SCAN bound the guest too weakly, by 57% of the measured size.", "clean_interface": {"method": "r²SCAN", "surface_cells_of_wire_and_partner": [16, 13], "angle_between_their_shortest_lattice_vectors_deg": 13.9, "wire_strain_percent": 0, "partner_principal_strains_percent": [-0.4, -0.4], "wire_thickness_A": 13.2, "partner_thickness_A": 9.4, "wire_atoms_in_a_full_layer": 16, "wire_atoms_added_at_the_interface": 0, "wires_outer_layers": [{"atoms": 16, "spacing_from_the_partners_first_layer_A": 2.15}], "pairs_across_the_interface": {"Rh-N": {"shortest_A": 3.32}, "Rh-Ti": {"shortest_A": 2.34, "within_3.62_A": {"pairs_per_nm2": 54.0, "mean_A": 2.91}}}, "work_of_separation_J_m2": 5.56, "work_of_parting_one_layer_within_the_wire_J_m2": 3.4, "found_by": "learned potentials' searches over translations and the number of the wire's atoms, with the lowest forms relaxed in r²SCAN. The orientation and termination were chosen, and the interface was kept sharp."}, "in_the_perfect_crystal": [{"form": "in place of Rh", "r²SCAN": {"site_without_the_guest": {"neighbours": "12 Rh at a mean 2.69 Å", "Voronoi_volume_A3": 13.7}, "guest_off_that_site_A": 0.48, "guest_to_neighbours_A": {"Rh": [2.37, 2.37, 2.41, 2.73, 2.73, 2.77, 2.78, 2.82, 2.83]}, "guest_Voronoi_volume_A3": 14.3, "largest_move_of_the_host_A": 0.08, "guest_Bader_charge_e": -0.4, "guest_Hirshfeld_moment_muB": 0.0}, "PBEsol": {"guest_Hirshfeld_moment_muB": 0.0}, "RPBE": {"guest_Hirshfeld_moment_muB": 0.0}}], "at_the_interface": [{"form": "in place of Rh, 1.2 Å from the plane", "such_places_per_nm2": 3.0, "r²SCAN": {"site_without_the_guest": {"neighbours": "1 Ti at a mean 2.34 Å and 9 Rh at a mean 2.68 Å", "Voronoi_volume_A3": 14.0}, "guest_off_that_site_A": 0.49, "guest_to_neighbours_A": {"Ti": [2.31], "Rh": [2.33, 2.35, 2.72, 2.72, 2.83, 2.84]}, "guest_Voronoi_volume_A3": 14.5, "largest_move_of_the_host_A": 0.09, "guest_Bader_charge_e": -0.61, "guest_Hirshfeld_moment_muB": 0.0, "segregation_energy_eV": -0.76}, "PBEsol": {"guest_Hirshfeld_moment_muB": 0.0}, "RPBE": {"guest_Hirshfeld_moment_muB": 0.0}}, {"form": "in place of Rh, 0.7 Å from the plane", "such_places_per_nm2": 3.0, "r²SCAN": {"site_without_the_guest": {"neighbours": "1 Ti at a mean 2.37 Å and 9 Rh at a mean 2.71 Å", "Voronoi_volume_A3": 14.1}, "guest_off_that_site_A": 0.62, "guest_to_neighbours_A": {"Rh": [2.31, 2.33, 2.81], "Ti": [2.32, 2.54], "N": [3.16, 3.54, 3.7]}, "guest_Voronoi_volume_A3": 14.6, "largest_move_of_the_host_A": 0.11, "guest_Bader_charge_e": -0.68, "guest_Hirshfeld_moment_muB": 0.0, "segregation_energy_eV": -0.7}}, {"form": "in place of Rh, 1.1 Å from the plane", "such_places_per_nm2": 3.0, "r²SCAN": {"site_without_the_guest": {"neighbours": "2 Ti at a mean 2.62 Å, 9 Rh at a mean 2.72 Å and 3 N at a mean 3.88 Å", "Voronoi_volume_A3": 14.2}, "guest_off_that_site_A": 0.42, "guest_to_neighbours_A": {"Rh": [2.39, 2.54, 2.69, 2.9, 2.97], "Ti": [2.4, 2.45, 3.0], "N": [3.07]}, "guest_Voronoi_volume_A3": 14.8, "largest_move_of_the_host_A": 0.09, "guest_Bader_charge_e": -0.67, "guest_Hirshfeld_moment_muB": 0.0, "segregation_energy_eV": -0.66}}, {"form": "in place of Rh, 1.1 Å from the plane (the roomiest site)", "such_places_per_nm2": 3.0, "r²SCAN": {"site_without_the_guest": {"neighbours": "2 Ti at a mean 2.62 Å, 9 Rh at a mean 2.71 Å and 2 N at a mean 3.71 Å", "Voronoi_volume_A3": 14.2}, "guest_off_that_site_A": 0.56, "guest_to_neighbours_A": {"Rh": [2.32, 2.49, 2.66, 2.88], "Ti": [2.37, 2.48], "N": [3.15, 3.66, 3.77]}, "guest_Voronoi_volume_A3": 14.7, "largest_move_of_the_host_A": 0.11, "guest_Bader_charge_e": -0.67, "guest_Hirshfeld_moment_muB": 0.0, "segregation_energy_eV": -0.65}}, {"form": "in place of Rh, 1.0 Å from the plane", "such_places_per_nm2": 3.0, "r²SCAN": {"site_without_the_guest": {"neighbours": "3 Ti at a mean 2.73 Å, 9 Rh at a mean 2.71 Å and 3 N at a mean 3.72 Å", "Voronoi_volume_A3": 14.1}, "guest_off_that_site_A": 0.55, "guest_to_neighbours_A": {"Rh": [2.4, 2.42, 2.66], "Ti": [2.45, 2.46, 2.54], "N": [3.3, 3.31, 3.41]}, "guest_Voronoi_volume_A3": 14.6, "largest_move_of_the_host_A": 0.14, "guest_Bader_charge_e": -0.71, "guest_Hirshfeld_moment_muB": 0.0, "segregation_energy_eV": -0.61}}, {"form": "in place of Rh, 3.4 Å from the plane (the tightest site)", "such_places_per_nm2": 1.0, "r²SCAN": {"site_without_the_guest": {"neighbours": "12 Rh at a mean 2.68 Å", "Voronoi_volume_A3": 13.7}, "guest_off_that_site_A": 0.36, "guest_to_neighbours_A": {"Rh": [2.42, 2.42, 2.43, 2.79, 2.79, 2.79, 2.82, 2.82, 2.82, 2.98, 2.98, 2.99]}, "guest_Voronoi_volume_A3": 14.3, "largest_move_of_the_host_A": 0.08, "guest_Bader_charge_e": -0.44, "guest_Hirshfeld_moment_muB": 0.0, "segregation_energy_eV": -0.51}}], "lowest_form": {"segregation_energy_eV": {"r²SCAN": -0.76, "PBEsol": -0.88, "RPBE": -0.76}, "agreement": "The methods agree on the sign. In r²SCAN, PBEsol and RPBE the interface binds the guest. They span 0.12 eV, or 14% of the largest."}, "cohesion": {"method": "The cell is parted between its two materials by 13 Å of vacuum, with a dipole correction, and relaxed. The change in the work of separation is the guest's energy on the faces less that in its lowest form at the interface (Rice and Wang's measure), so a positive one strengthens it and a negative one embrittles it. This is ideal brittle parting, with no plasticity, and it matters only as far as the guest gathers there. r²SCAN relaxed 4 of the potential's forms on the faces. The two materials stay joined at the cell's second interface.", "lab_check": "This sort missed its lab check, of the sign of a guest's effect on adhesion. With the guest in the lowest form that counted on either face, r²SCAN (in some cases r²SCAN+rVV10) had the right sign in 12 of 13 cases where it lowers a measured adhesion, and in 6 of 11 where it raises one (3 of 11 before we found values on oxides' faces unsound, and stopped counting them). With the guest kept on the wire's face those were 9 of 13 and 9 of 11. Most of the measurements are loose, and a bare face can be far more reactive than a real one.", "doubts": ["Some of these results are doubtful; see the notes after them."], "with_the_guest_on_the_face_of_the_wire": {"form": "added, 1.9 Å beyond the outermost plane of the face of Rh", "r²SCAN": {"guest_to_neighbours_A": {"Rh": [2.43, 2.43, 2.44]}, "largest_move_of_the_host_A": 0.06, "guest_Bader_charge_e": -0.42, "guest_Hirshfeld_moment_muB": 0.01, "change_in_work_function_eV": -0.01, "segregation_energy_eV": -4.99}, "PBEsol": {"guest_Hirshfeld_moment_muB": 0.0}, "RPBE": {"guest_Hirshfeld_moment_muB": 0.0}, "change_in_work_of_separation_eV_per_guest": {"r²SCAN": -4.23, "PBEsol": -4.02, "RPBE": -3.97}, "at_this_coverage": {"r²SCAN": {"J_m2": -0.68, "percent_of_the_clean_work": -12.2}}, "agreement": "The methods agree on the sign. In r²SCAN, PBEsol and RPBE it lowers the work of this parting, which isn't the easiest. They span 0.26 eV, or 6% of the largest."}, "with_the_guest_on_the_face_of_the_other_material": {"form": "added, 1.8 Å beyond the outermost plane of the face of TiN", "r²SCAN": {"guest_to_neighbours_A": {"Ti": [2.5, 2.5, 2.5], "N": [3.38, 3.38, 3.38]}, "largest_move_of_the_host_A": 0.03, "guest_Bader_charge_e": -0.81, "guest_Hirshfeld_moment_muB": 0.09, "change_in_work_function_eV": -0.09, "segregation_energy_eV": -6.62}, "PBEsol": {"guest_Hirshfeld_moment_muB": 0.07}, "RPBE": {"guest_Hirshfeld_moment_muB": 0.08}, "change_in_work_of_separation_eV_per_guest": {"r²SCAN": -5.85, "PBEsol": -5.65, "RPBE": -5.67}, "at_this_coverage": {"r²SCAN": {"J_m2": -0.94, "percent_of_the_clean_work": -16.8}}, "agreement": "The methods agree on the sign. In r²SCAN, PBEsol and RPBE it lowers the work of separation of the interface. They span 0.20 eV, or 3% of the largest."}, "notes_on_the_results": {"doubts": ["In r²SCAN, PBEsol and RPBE, on the faces, the cell without the guest is magnetic, and the guest can change its moments.", "The clean Rh parts more easily within itself, so this isn't where the joint would break, and its own atoms may also gain by staying on the other face."]}}, "structure": {"about": "The lowest form at the interface, relaxed in r²SCAN, in Å, from the guest outwards. The interface is normal to z.", "cell": [[10.749, 0.0, 0.0], [-5.375, 9.309, 0.0], [5.375, -3.103, 22.64]], "atoms": "Cl 0.00 0.00 0.00; Ti 0.85 0.70 2.03; Rh -1.05 -2.08 -0.04; Rh -2.30 0.46 -0.16; Rh 0.43 -1.24 -2.38; Rh 1.76 -2.07 -0.05; Rh -0.81 2.70 -0.18; Rh -0.92 1.15 -2.43; Ti -2.18 -0.20 2.11; Ti -0.04 -2.28 2.10; Rh 3.10 0.29 -0.07; Rh 1.80 1.09 -2.36; Rh 1.85 2.59 -0.11; N -0.46 -0.57 3.19; Rh -2.28 -1.18 -2.34; Ti -1.41 2.79 2.08; Ti 2.85 -1.51 2.08; N 0.30 2.30 3.21; N 2.40 0.16 3.26; Rh 3.11 -1.22 -2.32; Rh -3.65 -1.91 -0.05; Rh 0.49 3.44 -2.35; Rh 0.40 -4.31 -0.02; Rh -0.92 -3.55 -2.33; Ti 1.54 3.52 2.06; N -2.58 1.53 3.23; Ti 3.66 1.36 2.07; Rh -3.62 1.15 -2.37; Rh -3.55 2.77 -0.07; N 1.60 -2.73 3.28; Rh 1.80 -3.55 -2.33; Ti -0.91 1.08 4.41; Rh -0.91 -0.44 -4.54; Ti 1.15 -1.05 4.44; Ti -2.98 -3.00 2.06; Rh -2.21 3.47 -2.35; Rh 4.47 -1.99 -0.03; Rh 1.78 -0.45 -4.53; N -3.41 -1.32 3.27; N -1.31 -3.44 3.25; Rh -2.25 -4.37 -0.03; Rh 0.45 1.89 -4.54; Rh -4.95 0.41 -0.06; Ti -1.73 -1.78 4.45; Ti -4.24 2.01 2.07; Ti 1.98 1.83 4.45; Ti 1.95 -4.39 2.07; Rh 0.43 -2.77 -4.52; Rh 3.21 -4.32 -0.05; Rh -2.26 1.90 -4.54; N 3.20 3.02 3.24; Rh -3.60 -3.51 -2.32; Rh -4.96 -1.20 -2.33; Rh -2.25 -2.76 -4.52; N 0.74 0.62 5.68; Rh -3.61 -0.43 -4.53; Rh 3.13 1.89 -4.53; Ti -3.82 0.37 4.46; N 4.46 -2.01 3.29; Ti -0.09 3.96 4.44; Ti 0.34 -3.93 4.47; Ti 4.04 -0.34 4.47; N -2.15 -0.10 5.69; Ti 5.69 -0.85 2.08; N -0.07 -2.25 5.70; Rh 3.13 -2.77 -4.52; Rh 4.49 -3.52 -2.34; Rh -0.89 4.23 -4.53; Ti -2.99 3.23 4.45; N 5.27 0.83 3.27; Rh 4.46 -0.44 -4.52; Ti 3.23 -3.21 4.46; Ti 4.84 -3.66 2.08; Rh 1.80 4.22 -4.53; Rh -4.93 3.46 -2.32; N -1.33 2.76 5.69; N 2.81 -1.53 5.72; Rh 0.44 0.32 -6.71; N -4.64 3.69 3.25; Rh -6.25 2.68 -0.02; Rh -6.29 1.10 -2.32; N 1.56 3.49 5.70; N 3.62 -4.87 3.26; N 3.62 1.34 5.71; Rh -4.95 1.90 -4.53; Ti -0.49 -0.57 6.95; Rh -0.92 -2.00 -6.71; Rh -2.26 0.34 -6.70; Rh -3.59 4.22 -4.53; Rh 1.78 -1.99 -6.72; Rh -0.90 2.67 -6.71; Rh 5.89 -4.32 -0.06; Ti 0.32 2.30 6.95; Ti 2.38 0.14 6.96; N -4.23 2.04 5.70; Rh 3.13 0.32 -6.71; Rh 1.79 2.65 -6.71; N 1.99 -4.41 5.71; Ti -2.57 1.56 6.95; Ti 1.57 -2.73 6.96; N -0.91 -5.11 5.71; Ti -5.89 2.52 4.47; Ti -6.29 4.19 2.09; Ti -3.39 -1.28 6.96; Ti -1.31 -3.43 6.94; Rh 5.82 -2.76 -4.52; Rh -3.61 -2.00 -6.71; Ti 6.11 -2.48 4.46; Rh -3.59 2.68 -6.70; N 5.69 -0.81 5.72; Ti 3.21 3.01 6.94; N -0.91 1.10 8.12; N 1.14 -1.06 8.15; Rh 4.47 -1.99 -6.72; Rh -4.94 0.34 -6.72; N 4.88 -3.68 5.72; Rh 0.44 4.99 -6.72; N 6.51 -4.14 3.27; N -1.73 -1.75 8.14; Ti 4.46 -2.01 6.99; N 1.96 1.81 8.14; Rh -7.61 3.43 -2.32; Rh -2.24 5.01 -6.72; Ti 5.27 0.86 6.96; Rh -6.28 4.22 -4.53; Ti 0.74 -5.60 6.94; Rh -0.91 1.10 -8.85; Rh 0.39 -1.25 -8.89; N -3.81 0.40 8.15; N 0.34 -3.93 8.16; Rh 1.80 1.07 -8.88; N 4.01 -0.35 8.19; N -2.97 3.22 8.14; Ti 3.64 -4.88 6.96; Rh -2.29 -1.23 -8.88; Ti 0.70 0.60 9.33; N 3.25 -3.23 8.19; Rh 3.11 -1.24 -8.92; Rh 0.48 3.41 -8.89; Rh -6.28 2.66 -6.71; Ti -2.15 -0.06 9.33; Ti -0.11 -2.27 9.34; Rh -3.60 1.15 -8.89; Rh -4.94 5.00 -6.71; Rh -2.24 3.47 -8.88; Ti -1.29 2.75 9.33; N 4.85 2.52 8.16; Ti 2.73 -1.59 9.34; N 7.78 -2.95 5.71; Ti 3.59 1.34 9.34; Rh -4.95 -1.21 -8.92; Ti 8.18 -4.62 4.47; Ti 6.54 -4.15 6.96; Ti -4.23 2.09 9.34; N 6.12 -2.44 8.19; Ti 2.00 -4.43 9.34; Rh -0.89 5.76 -8.92; Ti -0.91 -5.11 9.32; Rh -4.94 3.46 -8.91; Rh -6.27 1.12 -8.92; Ti 5.69 -0.72 9.34; Rh -1.00 -0.43 -11.05; N 5.31 -5.36 8.15; Rh 0.45 1.78 -11.05; Ti 4.96 -3.71 9.34; Rh -3.62 5.76 -8.92; Rh 1.72 -0.55 -11.16; Rh -7.63 4.99 -6.72; Rh -2.19 1.94 -11.05; Rh 0.35 -2.77 -11.17; Rh -2.33 -2.76 -11.18; Rh -3.65 -0.36 -11.16; Rh -0.81 4.20 -11.16; Rh 3.15 -2.80 -11.21; Rh -7.60 3.42 -8.91; Rh -6.31 5.75 -8.90; Rh -4.89 1.94 -11.17; N 8.19 -4.61 8.16; Rh -3.55 4.25 -11.18; Ti 7.79 -2.92 9.34; Rh -4.94 -2.74 -11.21; Rh -6.32 -0.47 -11.21; Ti 6.98 -5.84 9.34; Rh -6.29 4.20 -11.20; Rh -7.61 1.80 -11.18; Rh -8.96 5.74 -8.92; Rh -8.94 4.12 -11.17"}, "run_times": ["relaxations with the learned potential PET-MAD, which propose the guest's sites, 3 runs (108 to 187 atoms): 111 to 356 s each on 16 vCPUs (AMD EPYC).", "r²SCAN relaxation, 4 runs (108 to 109 atoms): 135 to 368 s each on 8 vCPUs (AMD EPYC, Intel Xeon).", "r²SCAN single point, with a search for lower electronic states, in the DFT code, 6 runs (108 to 188 atoms): 35 to 129 s each on one H200.", "r²SCAN single point, with a search for lower electronic states, in the DFT code, 6 runs (108 to 187 atoms): 460 to 2,099 s each on 16 vCPUs (AMD EPYC, Intel Xeon).", "PBEsol stresses of the perfect crystal, for its lattice, in the DFT code (1 atoms): 6 s on 16 vCPUs (AMD EPYC).", "PBEsol single point, with a search for lower electronic states, in the DFT code (108 atoms): 375 s on 16 vCPUs (AMD EPYC).", "PBEsol single point, with a search for lower electronic states, in the DFT code (108 atoms): 25 s on one H100.", "RPBE stresses of the perfect crystal, for its lattice, in the DFT code (1 atoms): 5 s on 16 vCPUs (AMD EPYC).", "RPBE single point, with a search for lower electronic states, in the DFT code (108 atoms): 384 s on 16 vCPUs (AMD EPYC).", "RPBE single point, with a search for lower electronic states, in the DFT code, 5 runs (108 to 188 atoms): 24 to 74 s each on one H200.", "r²SCAN relaxation, 5 runs (187 to 188 atoms): 13 to 58 s each on one H200.", "r²SCAN relaxation, 8 runs (187 to 188 atoms): 223 to 443 s each on 16 vCPUs (AMD EPYC, Intel Xeon).", "r²SCAN single point, with a search for lower electronic states, in the DFT code, in which at least one calculation stopped for want of memory (187 atoms): 1,798 s on 16 vCPUs (AMD EPYC).", "PBEsol single point, with a search for lower electronic states, in the DFT code, 5 runs (187 to 188 atoms): 54 to 77 s each on one H200.", "r²SCAN relaxation (187 atoms): 62 s on one H100.", "r²SCAN relaxation, in which at least one calculation stopped for want of memory, 3 runs: 1,152 to 1,445 s each on 16 vCPUs (Intel Xeon).", "r²SCAN relaxation, 3 runs (187 to 188 atoms): 1,082 to 1,262 s each on 32 vCPUs (AMD EPYC, Intel Xeon).", "r²SCAN single point, with a search for lower electronic states, in the DFT code, 2 runs (188 atoms): 3,635 to 5,626 s each on 32 vCPUs (AMD EPYC, Intel Xeon).", "PBEsol single point, with a search for lower electronic states, in the DFT code (188 atoms): 1,691 s on 32 vCPUs (Intel Xeon).", "RPBE single point, with a search for lower electronic states, in the DFT code (188 atoms): 4,816 s on 32 vCPUs (AMD EPYC 9755).", "RPBE single point, with a search for lower electronic states, in the DFT code (187 atoms): 60 s on one H100."]}